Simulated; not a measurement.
{"formula": "Pd2AgSb2", "space_group": "C2/m", "property": "orbital make-up of the electronic states", "method": {"name": "r²SCAN, with Löwdin's projections of the states", "program": "our DFT code", "known_error": "In our tests on 61 crystals, our DFT code and VASP agreed within 0.05 eV on a centre and 1 point on a share nine times in ten, but another choice of orbitals often changes a share by 10 to 60% of itself, and typically moves a centre by 0.1 eV, or by 0.3 for an early metal's d and 0.7 for a metal's p."}, "notes": ["Our DFT code projects the states on free atoms' orbitals, made orthogonal by Löwdin's method, and our own script averages over energy, so counts and shares are approximate.", "A shell's centre is the mean energy of the middle 80% of its filled states, over all its element's atoms, and its marks are the means around their 10% and 90% points. Its count includes its share of the bonds, so a formally empty shell has one too.", "Energies are from the Fermi level, and states are counted down to −12 eV, or −17 for Sb 5s and Sb 5p. A shell may have gaps between its marks, so its centre is a mean and needn't be a level. Weight in a distant band can pull a mark far out, and the centre too.", "Densities of states are of both spins, and are converged to about 5%, except beside narrow peaks and in dips. Those at the Fermi level are averaged over about 0.1 eV, so beside a steep edge they take in its tail.", "The rest of the states lies in shells that aren't named, such as most elements' outer s, or in no orbital, as between the atoms. Most metals' empty p shells aren't projected on, so their neighbours' counts and shares take in part of that weight.", "These states are calculated without spin–orbit coupling, which would split Sb 5p."], "values": {"filled_shells": {"Pd 4d": {"electrons_per_atom": 9.4, "centre_eV": -3.36, "lower_mark_eV": -5.3, "upper_mark_eV": -1.8}, "Ag 4d": {"electrons_per_atom": 9.8, "centre_eV": -5.06, "lower_mark_eV": -6.0, "upper_mark_eV": -3.3}, "Sb 5s": {"electrons_per_atom": 1.7, "centre_eV": -9.61, "lower_mark_eV": -11.3, "upper_mark_eV": -2.5}, "Sb 5p": {"electrons_per_atom": 3.3, "centre_eV": -3.78, "lower_mark_eV": -6.3, "upper_mark_eV": -0.7}}, "states_at_the_fermi_level_per_eV_per_atom": 0.34, "mean_states_per_eV_per_atom_in_ranges_from_the_fermi_level": {"−1.5 to 0 eV": 0.44, "−0.3 to 0 eV": 0.35, "0 to 0.3 eV": 0.36, "0 to 1.5 eV": 0.41}, "shares_at_the_fermi_level_percent": {"Sb 5p": 53, "Pd 4d": 27, "Sb 5s": 7, "Ag 4d": 3, "the rest": 11}, "states_at_the_fermi_level_per_eV_per_atom_of_its_element": {"Pd 4d": 0.23, "Ag 4d": 0.049, "Sb 5s": 0.057, "Sb 5p": 0.44}}, "structure": {"cell": {"a": 8.657, "b": 4.319, "c": 5.475, "beta": 95.09}, "sites": [["Pd", "4i", 0.3113, 0, 0.1917], ["Ag", "2a", 0, 0, 0], ["Sb", "4i", 0.364, 0, 0.6931]], "relaxed_in": "r²SCAN", "starting_structure": "a calculated one from the Alexandria database"}, "ground_state": {"method": "r²SCAN", "program": "our DFT code", "energy_above_hull_meV_per_atom": 96, "magnetic_order": "none"}, "notes_on_the_results": {"notes": ["Within 1.5 eV of the Fermi level the density of states, per eV and atom and averaged over about 0.1 eV, is highest (0.66) at the lower end of that range. Within 1.5 eV of the Fermi level it is lowest (0.30) at the upper end of that range."]}, "run_times": {"this_property": ["Our DFT code, r²SCAN single point with density of states (5 atoms, 567 k-points, 3,468-point k-mesh for the density of states): 20 s on 16 vCPUs (AMD EPYC)."]}}